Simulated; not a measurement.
{"formula": "LaGeBO5", "space_group": "P3_1", "property": "Seebeck coefficient against doping and temperature", "of": {"carriers": "holes"}, "method": {"name": "Boltzmann equation at a constant relaxation time, on r²SCAN's bands with spin–orbit coupling", "program": "The DFT code and BoltzTraP2 26.3.1"}, "notes": ["BoltzTraP2 interpolated the bands from 78 k-points that symmetry leaves distinct, and misses further points near the edges by about 1 meV.", "Each mass is that of one parabolic band with as many holes and the same conductivity or Seebeck coefficient.", "While one sign of carrier conducts, the coefficient depends on how the relaxation time changes with energy, and not on its length. The second set of values has scattering in proportion to the density of states, which in doped crystals missed measurements by more, nearly always falling short, and sometimes had the wrong sign.", "The highest power factor is sought among the dopings of 10¹⁷ to 10²¹ per cm³ that give the coefficient the carriers' own sign, and leave the Fermi level within 0.5 eV of the gap.", "Doping only moves the Fermi level in the static crystal's bands, which is crude at 10²¹ per cm³. Phonon drag and polarons are left out, and whether the crystal can be so doped or so heated isn't calculated.", "The remaining notes are on the crystal's structure and ground state.", "The gap in r²SCAN is typically 20 to 30% too narrow, by our tests."], "caution": "Some of these results are doubtful; see the notes after them.", "structure": {"cell": {"a": 7.016, "c": 6.866}, "sites": [["La", "3a", 0.0017, 0.412, 0], ["Ge", "3a", 0.4207, 0.006, 0.167], ["B", "3a", 0.0144, 0.8992, 0.9736], ["O", "3a", 0.0137, 0.0571, 0.11], ["O", "3a", 0.1394, 0.6126, 0.6728], ["O", "3a", 0.1549, 0.3479, 0.3452], ["O", "3a", 0.3266, 0.1419, 0.3257], ["O", "3a", 0.5478, 0.3897, 0.6564]], "relaxed_in": "r²SCAN", "starting_structure": "a measured one from the Crystallography Open Database"}, "values": {"net_doping_per_cm3": [1e+18, 1e+19, 1e+20, 1e+21], "seebeck_coefficient_microvolt_per_K": {"300 K": [722, 523, 323, 112], "600 K": [748, 550, 351, 142], "900 K": [762, 564, 364, 157]}, "seebeck_coefficient_with_scattering_by_density_of_states_microvolt_per_K": {"300 K": [756, 558, 358, 143], "600 K": [778, 579, 380, 168], "900 K": [784, 585, 386, 175]}, "seebeck_coefficient_by_axis_microvolt_per_K": {"a": {"300 K": [699, 501, 303, 118], "600 K": [778, 583, 385, 197], "900 K": [886, 689, 492, 310]}, "c": {"300 K": [722, 523, 323, 112], "600 K": [748, 550, 350, 142], "900 K": [761, 563, 363, 156]}}, "conductivity_over_relaxation_time_1e18_per_ohm_m_s": {"300 K": [0.01, 0.1, 1.0, 10], "600 K": [0.0097, 0.097, 0.96, 9.2], "900 K": [0.0089, 0.089, 0.89, 8.4]}, "conductivity_over_relaxation_time_by_axis_1e18_per_ohm_m_s": {"a": {"300 K": [7.1e-05, 0.00071, 0.0069, 0.058], "600 K": [6.7e-05, 0.00068, 0.0067, 0.069], "900 K": [8.7e-05, 0.00087, 0.0088, 0.099]}, "c": {"300 K": [0.031, 0.31, 3.1, 30], "600 K": [0.029, 0.29, 2.9, 28], "900 K": [0.027, 0.27, 2.6, 25]}}, "fermi_level_below_the_valence_band_top_eV": {"300 K": [-0.17, -0.11, -0.05, 0.03], "600 K": [-0.37, -0.25, -0.13, 0.01], "900 K": [-0.58, -0.4, -0.22, -0.01]}, "conductivity_mass_in_electron_masses": {"300 K": [2.7, 2.7, 2.7, 2.8], "600 K": [2.9, 2.9, 2.9, 3.0], "900 K": [3.2, 3.2, 3.2, 3.3]}, "seebeck_mass_in_electron_masses": {"300 K": [5.8, 5.8, 5.7, 4.1], "600 K": [3.6, 3.6, 3.5, 2.8], "900 K": [2.7, 2.7, 2.6, 2.2]}, "highest_power_factor_over_relaxation_time_1e10_W_per_m_K2_s": {"300 K": 16, "600 K": 21, "900 K": 22}, "doping_at_that_power_factor_per_cm3": {"300 K": 4e+20, "600 K": 6e+20, "900 K": 7e+20}, "seebeck_coefficient_at_that_power_factor_microvolt_per_K": {"300 K": 189, "600 K": 189, "900 K": 193}, "gap_of_these_bands_eV": 4.87}, "ground_state": {"method": "r²SCAN", "program": "dft", "energy_above_hull_meV_per_atom": 0, "magnetic_order": "none"}, "notes_on_the_results": {"notes": ["The bands have a gap of 4.87 eV, against a gap of 4.87 eV without spin–orbit coupling. r²SCAN puts empty f bands too low and filled ones too high, so these results would be unreliable if the narrow f bands of La lay near a band edge, which this calculation doesn't tell.", "Within 0.3 eV of their top, the valence bands have maxima at M (one valley). Valleys with a barrier of under 15 meV between them count as one.", "The values without an axis are for grains of all orientations side by side. It can conduct under 5% as well in the plane of a and b as it does at best, so the coefficient there is of little use."], "on_the_method": {"known_error": "In our only tests with gaps over 1 eV in r²SCAN, on three oxides and TiCoSb, whose gaps reach 2.2 eV, it fell short of all 14 measured coefficients, typically by a third."}}, "run_times": {"this_property": ["r²SCAN+SOC single point with band energies, 3 runs (24 atoms, 4×4×4 k-mesh): from 22 s (bands at 3 k-points) to 97 s (bands at 79 k-points) on 16 vCPUs (AMD EPYC), summing to 2.6 min.", "BoltzTraP2, band interpolation and Boltzmann transport (24 atoms, 66 bands, 78 irreducible k-points): 11 s on 4 vCPUs (AMD EPYC).", "BoltzTraP2, band interpolation and search for valleys (24 atoms, 66 bands, 78 irreducible k-points): 2 s on 4 vCPUs (AMD EPYC).", "Together these used 43 vCPU-minutes."]}}